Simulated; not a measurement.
{"formula": "Cd4TeSe3", "space_group": "R3m", "property": "point defect", "of": {"defect": "Ho on Cd's site", "site": ["Cd", "3a", 0, 0, 0.4943]}, "method": {"name": "r²SCAN+rVV10 supercell at one k-point, searched from several starting structures in PBEsol, corrected for its size, and set against HSE06's band edges, with the 4f electrons of Ho held in the core, as many as Ho³⁺ has", "program": "VASP 6.6.1, with our DFT code for the band edges and the permittivity, and pydefect 0.10.1 for the correction", "known_error": "This sort of defect wasn't checked systematically, but donors' levels deeper than 0.1 eV were 0.4 eV from measured ones on average, and anion vacancies' 0.6 eV; any level at which the 4f shell of Ho gains or loses an electron is missing, and so is any charge that needs one; formation energies were 0.5 eV off for Schottky and Frenkel pairs, nearly all in halides, and a like calculation of neutral oxygen vacancies was 0.8 eV off."}, "notes": ["Only the nearest neighbours are listed, so longer bonds may be left out.", "The remaining notes are on the crystal's structure and ground state.", "The ground state's two gaps alone don't show whether spin–orbit coupling has inverted the bands.", "With spin–orbit coupling a gap in r²SCAN+rVV10 is usually too narrow, unless the bands are inverted, so it needn't be nearer the real one than the gap without."], "caution": "Some of these results are doubtful; see the notes after them.", "values": {"host_band_gap_eV": 0.92, "stable_charges": [1, 0], "transition_levels": [{"charges": "+1/0", "above_valence_band_eV": 0.9, "below_conduction_band_eV": 0.02, "kind": "shallow donor"}], "formation_energy_with_fermi_level_at_valence_band_top_eV": {"+1": 0.17, "0": 1.07}, "formation_energy_with_fermi_level_in_mid_gap_eV": 0.63, "growth_for_these_energies": {"favours_the_defect": "most", "chemical_potentials_from_elements_at_0_K_eV": {"Ho": -3.3, "Cd": 0.0}, "in_equilibrium_with": ["the phases into which the crystal would decompose, in its place", "elemental Cd", "solid CdTe from the Materials Project", "solid Ho₂Se₃ from the Materials Project"]}}, "structure": {"cell": {"a": 4.388, "c": 42.991}, "sites": [["Cd", "3a", 0, 0, 0], ["Cd", "3a", 0, 0, 0.2419], ["Cd", "3a", 0, 0, 0.4943], ["Cd", "3a", 0, 0, 0.747], ["Te", "3a", 0, 0, 0.3074], ["Se", "3a", 0, 0, 0.0612], ["Se", "3a", 0, 0, 0.5559], ["Se", "3a", 0, 0, 0.8085]], "relaxed_in": "r²SCAN+rVV10", "starting_structure": "a calculated one from the Alexandria database"}, "ground_state": {"method": "r²SCAN+rVV10", "program": "our DFT code", "energy_above_hull_meV_per_atom": 14, "magnetic_order": "none"}, "notes_on_the_results": {"notes": ["Charges from +1 to −1 were calculated, in a supercell of 56 atoms whose images lie 11.6 Å apart. There, at one mean-value k-point, away from Γ, VASP relaxed ten defect structures with PBEsol, and then, with r²SCAN+rVV10, the best at each charge that the defect held. A relaxation stops, often at its first step in the second functional, once it is predicted to gain under 4 meV more in the first or 8 meV in the second, and that gain is counted. One that runs out of steps may have up to 50 meV left. The size correction (after Kumagai and Oba) uses a static permittivity of 9.8 to 10.0 by axis, from our DFT code's perturbation theory with r²SCAN. That functional gives this crystal a direct gap of only 0.53 eV, so the permittivity is a rough one, from a coarse k-mesh that avoids the points of high symmetry. Of three sites it is on the one that is lowest at a charge of +1, by 0.02 and 0.52 eV in PBEsol. Its other charges were started only there, and on another site its levels may differ. Of the four sites that Cd has, only three were calculated.", "Aligned by the mean electrostatic potential, HSE06's valence-band top lies 0.22 eV below r²SCAN+rVV10's, and its conduction-band bottom 0.24 eV above r²SCAN+rVV10's, whose gap is 0.46 eV with the supercell's settings. These values leave out spin–orbit coupling, which narrows the ground state's gap by 0.26 eV. Unless it is said below, a deep level stays put while those edges move, so its depth changes by that edge's shift.", "The level (+1/0) is shallow: no deeper state of its electron was found by a search that began in PBEsol, and a hydrogen-like model with a calculated band mass of 0.11 free-electron masses binds it by roughly 0.015 eV.", "At a charge of +1, it has 4 Se at 2.72 Å, where Cd had 4 Se at 2.66 Å.", "These energies put the crystal 14 meV per atom above its competing phases of other formulas, which is within the functional's error, so it is taken as level with them, which narrows the chemical potentials' range or fixes them.", "The 4f electrons of Ho are held in the core, so any band edge, level or trapping that they would bring is left out. At a charge of −1 the extra electrons spread widely from each of the search's usual starting structures that settled in PBEsol, whose conduction band lies too low. So four distorted starting structures were relaxed again at a k-point where that band lies 0.60 eV higher. The lowest structure that kept those electrons localised gave no such state back at the usual k-point, with its atoms held. A DX centre isn't ruled out.", "The remaining notes are on the crystal's structure and ground state.", "Another structure of this formula, one from the Materials Project in space group Pmm2, lies 6 meV per atom below the crystal.", "In r²SCAN+rVV10, a gap as narrow as this crystal's is often half the real one, or less."]}, "run_times": {"this_property": ["Our DFT code, r²SCAN single point, 2 runs (8 atoms): 10 s (49 k-points) and 12 s (196 k-points) on 4 vCPUs (AMD EPYC).", "Our DFT code, r²SCAN single point with band energies, 3 runs (8 atoms): from 11 s (100 k-points, bands at 4 k-points) to 22 s (98 k-points, bands at 59 k-points) on 4 vCPUs (AMD EPYC), summing to 45 s.", "Our DFT code, HSE06 single point (8 atoms, 100 k-points): 40 min on 16 vCPUs (AMD EPYC).", "Our DFT code, r²SCAN DFPT permittivity and Born charges with their ground state (8 atoms, 49 k-points): 7.3 min on 4 vCPUs (AMD EPYC).", "Our DFT code, r²SCAN DFPT Γ-point phonons with their ground state (8 atoms, 49 k-points): 9.7 min on 16 vCPUs (AMD EPYC).", "pydefect, finite-size charge corrections, 10 runs: 2 to 4 s each on 4 vCPUs, summing to 30 s.", "Its runs, timed or not, include those on the perfect crystal, and any on an element, but not those behind its hull of competing phases."]}}